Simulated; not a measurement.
{"formula": "LiAcMgPt2", "space_group": "I-4m2", "property": "optical response and colour of a metal", "method": {"name": "r²SCAN", "program": "dft", "known_error": "In our tests on 21 metals, its reflectance near 633 nm missed the measured one by 4 percentage points in the median, but by 19 to 28 in copper, TiN and AuAl₂, and in an earlier test by 38 in VN."}, "notes": ["The spectrum is that of independent particles, without local fields or spin–orbit coupling. The free electrons' damping isn't calculated, but taken as 0.1 eV. The transitions between bands are smeared by 0.1 eV, and their lifetimes, which would smooth peaks and dips, are left out.", "A reflectance is a flat surface's at normal incidence, and the colour is that of its mirror reflection in daylight. They and ε are means over polarisations. The film is free-standing and has that mean ε, and the sunlight is AM1.5G. The sphere is far smaller than the wavelength, and a value for a range is a mean over photon energy. The dip is the lowest clear local minimum from 390 to 750 nm, and its place is only rough.", "The lowest plasmon is taken as the first energy at which ε₁ rises through zero with an ε₂ under 2, or under 5 if that zero is sharp. The strongest peak of energy loss can lie far higher. Over 8 eV ε₁ often grazes zero, so the plasmon can be many eV wide, and another zero could have counted. Its energy hasn't been tested against measurement."], "structure": {"cell": {"a": 4.112, "c": 12.492}, "sites": [["Li", "2a", 0, 0, 0], ["Ac", "2c", 0, 0.5, 0.25], ["Mg", "2b", 0, 0, 0.5], ["Pt", "4f", 0, 0.5, 0.6393]], "relaxed_in": "r²SCAN", "starting_structure": "a calculated one from the Alexandria database"}, "values": {"unscreened_plasma_energy_of_free_electrons_eV": 4.44, "least_unscreened_plasma_energy_over_polarisations_eV": 4.04, "polarisation_of_plasmon_and_onset": "along c", "lowest_plasmon_eV": 10.03, "interband_onset_eV": null, "reflectance_percent": {"450 nm": 43, "550 nm": 49, "633 nm": 51, "650 nm": 52}, "permittivity_at_633_nm": {"ε1": -2.4, "ε2": 12}, "dip_in_reflectance": {"wavelength_nm": 430, "reflectance_percent": 42}, "interband_ε2": {"0.5 eV": 75, "0.75 eV": 49, "1 eV": 37, "1.25 eV": 19, "1.5 eV": 12, "2 eV": 12, "3 eV": 11, "5 eV": 5.1}, "plasmonic_quality_−ε1/ε2_at_633_nm": 0.2, "colour_CIELAB": {"L*": 76, "a*": 0, "b*": 6, "C*": 6}, "sunlight_absorbed_by_an_opaque_piece_percent": 39, "daylight_through_a_10_nm_film_percent": 38, "width_of_hyperbolic_range_eV": 0.0, "absorption_of_a_small_sphere_in_water_um2_per_um3": {"400 to 700 nm": 23, "700 to 1350 nm": 6.5}, "mean_interband_ε2_from_800_to_2500_nm": 35}, "ground_state": {"method": "r²SCAN", "program": "dft", "energy_above_hull_meV_per_atom": 0, "magnetic_order": "none"}, "notes_on_the_results": {"notes": ["The free electrons' plasma energy is 4.44 eV (4.0 across c and 5.1 along c). The plasmon is given for light polarised along c, where the crystal conducts best. That polarisation's ε₁ first rises through zero at 7.30 eV, but with an ε₂ of 2.7 that is too damped to count as a plasmon. With such a loss a zero counts only if its width is under a fifth of its energy, and this one's width is 3.23 eV. The lowest zero that is sharp, or has little loss, is the plasmon at 10.03 eV.", "For light polarised along c, the ε₂ of the transitions between bands is already over 1 at 0.3 eV, the lowest energy that is looked at, so no onset is given. A clear window, in which it stays under 1 just above the plasmon, is looked for only where the plasmon lies under 5 eV.", "At 633 nm, by axis, ε is −0.29 + 13i across c and −6.5 + 9.5i along c. Depending on the polarisation, it reflects 47% across c and 60% along c, a contrast of 12 points by the unrounded values.", "The absorption of a small sphere of it in water has no strong, clear peak between 0.5 and 5 eV, but rises to 102 μm² per μm³ by 5 eV. The sphere's plasmon needs ε₁ near −3.5 and a small ε₂.", "From 2.23 eV to 3.24 eV, ε₁ is negative for one polarisation and positive for another, and that is the widest of several such stretches. But to count as hyperbolic it has to be larger in size than ε₂ in both, and no such range is 0.05 eV wide. Within that stretch it comes nearest at 2.40 eV, where ε is 1.7 + 12i across c and −5.8 + 7.0i along c."]}, "run_times": {"this_property": ["r²SCAN single point with independent-particle optics (5 atoms, 576 k-points, 53 empty bands, k·p interpolation between the k-points): 26 min on 4 vCPUs (Intel Xeon)."]}}